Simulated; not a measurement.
{"material": "amorphous Ge₄₁S₅₉", "nominal_atomic_percent": {"Ge": 41.0, "S": 59.0}, "how_its_cells_were_made": "A learned potential (a NEP) cooled 6 melts of about 100 atoms (starting temperature 1200 K) at 0.7 K/ps, under 0.3 GPa, and another, PET-MAD, annealed them. VASP, in r²SCAN+rVV10 without spin, then relaxed each glass's atoms and volume at 0 K. The melts were cooled under a load, which was chosen to bring six trial glasses near their measured densities. So fast a quench leaves more disorder than a real glass has, and the composition may really crystallise or unmix.", "cell": "Number 2 of 6. One cell's values scatter about the glass's.", "atoms_in_the_cell": {"Ge": 41, "S": 59}, "structure": {"method": "A learned potential's quench, last relaxed in r²SCAN+rVV10 by our DFT code.", "cubic_cell_side_angstrom": 13.508, "positions_angstrom": {"Ge": [[4.96, 3.52, 11.95], [10.73, 2.27, 1.76], [9.61, 5.57, 1.88], [3.2, 6.45, 4.96], [10.66, 10.57, 3.42], [4.46, 12.05, 10.25], [7.13, 4.37, 9.26], [1.73, 9.41, 4.34], [4.18, 7.18, 10.97], [7.38, 0.6, 9.94], [12.35, 8.15, 11.63], [12.57, 6.88, 0.43], [10.47, 1.82, 7.7], [5.57, 7.27, 7.32], [8.35, 12.85, 1.58], [4.44, 6.27, 0.94], [11.52, 4.5, 11.16], [0.8, 6.15, 4.32], [7.46, 11.11, 11.65], [1.83, 13.2, 12.28], [1.29, 10.6, 10.22], [10.31, 10.48, 13.45], [1.28, 3.15, 4.91], [8.1, 3.44, 13.1], [7.02, 3.28, 6.74], [12.05, 7.49, 8.0], [0.88, 12.08, 6.18], [3.5, 0.41, 4.95], [3.81, 4.94, 2.98], [12.62, 12.74, 1.39], [3.17, 11.92, 2.02], [8.87, 9.18, 5.85], [13.24, 0.59, 9.63], [12.86, 3.96, 9.05], [12.62, 4.6, 5.56], [10.03, 13.4, 4.93], [7.1, 10.41, 8.42], [4.9, 2.44, 5.19], [1.98, 5.2, 12.29], [5.45, 9.58, 2.62], [8.64, 5.94, 5.38]], "S": [[1.27, 11.06, 12.37], [6.37, 6.08, 5.59], [5.73, 9.48, 6.94], [11.86, 12.45, 3.66], [3.14, 12.5, 6.59], [8.78, 3.75, 5.25], [8.3, 1.21, 7.56], [11.63, 1.3, 5.92], [11.41, 9.47, 1.58], [3.87, 10.14, 0.99], [10.72, 3.96, 8.1], [0.07, 5.63, 7.57], [10.0, 2.3, 13.16], [6.05, 7.64, 1.51], [1.39, 11.37, 3.31], [1.46, 1.06, 4.17], [11.24, 4.25, 2.64], [8.54, 11.12, 3.22], [6.3, 2.11, 13.05], [11.12, 9.53, 5.28], [8.43, 4.53, 11.21], [1.06, 9.67, 6.4], [7.73, 4.46, 1.54], [13.34, 4.83, 12.8], [0.07, 11.96, 8.85], [3.84, 8.63, 4.33], [5.56, 5.65, 12.5], [2.97, 3.29, 12.95], [2.57, 0.24, 0.79], [3.44, 6.76, 7.18], [11.18, 10.1, 11.45], [10.27, 6.48, 13.48], [4.71, 12.81, 3.32], [0.66, 2.16, 8.35], [4.91, 3.07, 2.96], [3.38, 10.26, 9.49], [9.26, 7.05, 3.51], [3.15, 3.67, 6.07], [2.56, 5.6, 10.23], [5.16, 3.21, 9.78], [0.52, 8.53, 10.06], [0.48, 8.02, 3.12], [10.44, 12.68, 0.31], [0.01, 0.9, 11.83], [6.97, 9.38, 10.37], [1.54, 4.48, 2.81], [8.89, 12.47, 10.73], [9.5, 7.07, 7.11], [5.55, 12.16, 12.17], [8.11, 10.09, 0.01], [5.97, 12.49, 8.6], [6.16, 6.61, 9.35], [9.18, 1.21, 3.01], [2.53, 7.06, 13.5], [11.04, 0.81, 9.63], [9.1, 10.71, 7.64], [3.07, 0.27, 10.49], [12.77, 1.54, 1.62], [11.22, 6.72, 10.16]]}}, "density": {"method": "The volume that VASP's r²SCAN+rVV10 gave after the learned potential's quench.", "known_error": "It was about 4% under the measured density in 32 chalcogenide glasses and films.", "g_per_cm3": 3.28}, "thermal_conductivity": {"method": "Calculated by the harmonic theory of Allen and Feldman, in r²SCAN+rVV10 without spin, by our plane-wave PAW DFT code. That relaxed the cell's atoms again at its volume, to 0.003 eV/Å, and found its force constants by perturbation theory, at 300 eV and Γ. They were interpolated to 4×4×4 wavevectors, with the long-ranged forces of the Born charges. A mode's diffusivity sums its couplings to the others by the heat flux, and we gave that sum's delta function a Gaussian's standard deviation of 0.57 meV, which is four spacings of the lower half of the modes. The modes have Bose–Einstein statistics, and the structure is frozen at every temperature. Anharmonicity, the long free paths of sound waves, any electrons' heat and a film's interfaces are left out.", "known_error": "It usually reads low, and it failed its check on changes. For about 35 chalcogenide glasses and films at room temperature, it gave a median of about 0.75 of the measured value, and 0.6 to 1.15 for eight in ten. Most bulk selenides read about 0.7, as did Ge₂Sb₂Te₅, the best-measured film, while one laboratory's films and two Te-rich glasses mostly read high. It followed the changes among bulk Ge–Ga–Se glasses, but among like tellurides it did worse than assuming none. Other temperatures are unchecked, and many such glasses soften or crystallise below 600 K.", "at_300_k_w_per_m_k": 0.248, "along_x_y_and_z_at_300_k_w_per_m_k": [0.219, 0.257, 0.266], "by_temperature_w_per_m_k": {"100 K": 0.197, "150 K": 0.222, "200 K": 0.235, "250 K": 0.243, "300 K": 0.248, "400 K": 0.253, "500 K": 0.255, "600 K": 0.257}}, "dielectric_response": {"method": "Perturbation theory in r²SCAN+rVV10 by our DFT code, on one shifted k-point, with the ions' part from the harmonic modes at Γ. One soft mode can dominate that part in a cell.", "known_error": "These weren't checked against measurements, and defect levels in a quenched cell's gap can inflate them. In 99 chalcogenide cells the electronic constant was a median 6% above that of a method in VASP, and the static one 9%.", "electronic_dielectric_constant": 6.81, "static_dielectric_constant": 12.7, "mean_born_charges_e": {"Ge": 2.45, "S": -1.7}}, "run_times": ["r²SCAN+rVV10 relaxation, perturbation theory with a field and Allen–Feldman sums in our DFT code (100 atoms): 418 s on 16 vCPUs (AMD EPYC)."]}